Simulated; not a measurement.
{"formula": "Ba2SrO3", "space_group": "Fddd", "property": "effective masses", "method": {"name": "r²SCAN without spin–orbit coupling or phonons, as the bare bands' conductivity masses, averaged over each edge's carriers at 300 K", "program": "The DFT code and BoltzTraP2 26.3.1", "known_error": "In our tests against HSE06 with spin–orbit coupling, r²SCAN's mean masses were 8% off for the electrons of 12 semiconductors and 13% off for the holes of nine, which were mostly too light."}, "notes": ["A carrier's mass is the harmonic mean over directions.", "The distance to the next band is the least at one k-point, among the states within 0.1 eV of the edge.", "Coordinates of k are in the reciprocal axes of the conventional cell.", "The remaining notes are on the crystal's structure and ground state.", "The gap in r²SCAN is typically 20 to 30% too narrow, by our tests."], "values": {"electron_mass_mₑ": 0.53, "electron_masses_by_direction_mₑ": {"along b": 0.52, "along a": 0.53, "along c": 0.54}, "electron_density_of_states_mass_mₑ": 1.2, "effective_density_of_conduction_states_at_300_K_per_cm3": 3.3e+19, "conduction_bottom_at": "zone-boundary point k = (0, 1, 0)", "distance_to_the_next_conduction_band_eV": 0.0, "hole_mass_mₑ": 1.1, "hole_masses_by_direction_mₑ": {"along b": 0.38, "along c": 37, "along a": 44}, "hole_density_of_states_mass_mₑ": 6.1, "effective_density_of_valence_states_at_300_K_per_cm3": 3.8e+20, "valence_top_at": "Γ", "distance_to_the_next_valence_band_eV": 0.0}, "structure": {"origin_choice": 2, "cell": {"a": 7.67, "b": 10.831, "c": 22.971}, "sites": [["Ba", "16g", 0.125, 0.125, 0.0405], ["Ba", "16g", 0.125, 0.125, 0.3771], ["Sr", "16g", 0.125, 0.125, 0.5422], ["O", "16e", 0.3887, 0.125, 0.125], ["O", "32h", 0.1187, 0.3687, 0.7116]], "relaxed_in": "r²SCAN", "starting_structure": "a calculated one from the Alexandria database"}, "ground_state": {"method": "r²SCAN", "program": "dft", "energy_above_hull_meV_per_atom": 19, "magnetic_order": "none"}, "notes_on_the_results": {"notes": ["The conduction band comes within 0.02 eV of its bottom at Γ too.", "Two bands meet at the conduction bottom."]}, "run_times": {"this_property": ["r²SCAN single point with band energies, 6 runs (24 atoms, 25 k-points): from 11 s (bands at 30 k-points) to 55 s (bands at 320 k-points) on 16 vCPUs (AMD EPYC), summing to 3.4 min.", "BoltzTraP2, band interpolation and Boltzmann transport (24 atoms, 16 bands, 690 irreducible k-points): 22 s on 4 vCPUs (AMD EPYC).", "Together these used 55 vCPU-minutes."]}}